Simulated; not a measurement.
{"formula": "UPd2Si2", "space_group": "I4/mmm", "property": "Bader charges", "method": {"name": "r²SCAN, with Bader's analysis of the density", "program": "our DFT code", "known_error": "In our tests on over 100 crystals, our DFT code's and VASP's mean charges of an element differed by 0.01 e in the median, and by about 0.3 e at most, in perchlorates, where our DFT code's match a calculation with all the electrons."}, "notes": ["A Bader charge is not an oxidation state: in a salt it's usually smaller, and in an alloy it also counts how the atoms share the space.", "Our own script averages the atoms' charges, and gives any maximum of the density on a bond between two like atoms of a non-metal or metalloid to those atoms.", "Electrons between the atoms, as in an electride, count as an atom's unless the density has a maximum there.", "The values leave out spin–orbit coupling.", "The remaining notes are on the crystal's structure and ground state.", "A partly filled 5f shell has several states in r²SCAN, and a calculation can end in one that is up to 0.1 eV per atom above the lowest, with another gap and another ranking of the magnetic orders. In our tests, r²SCAN's volumes for metals with moments on uranium ran from 4% too small to 7% too large.", "DFT can miss strong correlation in the 5f bands of uranium, so the real states at the Fermi level may be quite different.", "r²SCAN can give a metal moments that are too large, or that the real one lacks, and can choose the wrong order."], "caution": "The crystal's structure or ground state is in some doubt; see the notes after the results.", "values": {"mean_charges_e": {"U": 1.61, "Pd": -0.71, "Si": -0.09}, "mean_basin_volumes_Å3": {"U": 20.6, "Pd": 17.7, "Si": 15.0}}, "structure": {"cell": {"a": 4.096, "c": 10.255}, "sites": [["U", "2a", 0, 0, 0], ["Pd", "4d", 0, 0.5, 0.25], ["Si", "4e", 0, 0, 0.3862]], "relaxed_in": "r²SCAN", "starting_structure": "a calculated one from the Materials Project"}, "ground_state": {"method": "r²SCAN", "program": "our DFT code", "energy_above_hull_meV_per_atom": 0, "magnetic_order": "antiferromagnetic"}, "notes_on_the_results": {"notes": ["The remaining notes are on the crystal's structure and ground state.", "The ground state's moments on uranium are the spins alone, without the orbital moments that spin–orbit coupling brings. The real moments on uranium, and their order, may be quite different, and in many such metals they vanish.", "In its magnetic order, a distortion strains the crystal by up to 0.7%, which is averaged out in the structure that is given."]}, "run_times": {"this_property": ["Our DFT code, r²SCAN single point with Bader charges (10 atoms, 525 k-points, spin-polarised): 68 s on 16 vCPUs (AMD EPYC)."]}}